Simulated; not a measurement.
{"formula": "K2Ag4S3", "space_group": "C2/m", "property": "point defect", "of": {"defect": "interstitial H"}, "method": {"name": "HSE06 supercell at one k-point, with the atoms held where r²SCAN left them after a search in PBEsol, and corrected for its size", "program": "VASP 6.6.1, with our DFT code for the band gap and the permittivities, and pydefect 0.10.1 for the correction", "known_error": "Hydrogen's levels were 0.09 eV from measured ones on average in eight semiconductors."}, "notes": ["Only its likeliest places were calculated, so a lower one may have been missed. Only the nearest neighbours are listed, so longer bonds may be left out.", "The remaining notes are on the crystal's structure and ground state.", "r²SCAN puts Cu's and Ag's filled d levels too high, so such a compound's gap is typically 0.6 to 1.1 eV too narrow, and can close."], "caution": "Some of these results are doubtful; see the notes after them.", "values": {"host_band_gap_eV": 0.88, "stable_charges": [1, -1], "further_charges_may_be_stable": true, "transition_levels": [{"charges": "+1/-1", "above_valence_band_eV": 0.85, "below_conduction_band_eV": 0.03}]}, "structure": {"cell": {"a": 17.573, "b": 4.265, "c": 11.586, "beta": 108.25}, "sites": [["K", "4i", 0.1679, 0, 0.3404], ["K", "4i", 0.3134, 0, 0.1587], ["Ag", "4i", 0.092, 0, 0.0111], ["Ag", "4i", 0.0888, 0, 0.5848], ["Ag", "4i", 0.4777, 0, 0.8677], ["Ag", "4i", 0.4868, 0, 0.6223], ["S", "4i", 0.0332, 0, 0.7753], ["S", "4i", 0.3378, 0, 0.886], ["S", "4i", 0.354, 0, 0.4595]], "relaxed_in": "r²SCAN", "starting_structure": "a measured one from the Crystallography Open Database"}, "ground_state": {"method": "r²SCAN", "program": "our DFT code", "energy_above_hull_meV_per_atom": 0, "magnetic_order": "none"}, "notes_on_the_results": {"notes": ["Charges from +1 to −1 were calculated, in a supercell of 54 atoms whose images lie 10.9 Å apart. There, at one mean-value k-point, away from Γ, VASP relaxed twelve defect structures with PBEsol, and then, with r²SCAN, the best at each charge that the defect held. A relaxation stops, often at its first step in the second functional, once it is predicted to gain under 4 meV more in the first or 8 meV in the second, and that gain is counted. One that runs out of steps may have up to 50 meV left. The size correction (after Kumagai and Oba) uses a static permittivity of 8 to 22 by axis, from our DFT code's perturbation theory with r²SCAN. That functional gives this crystal a direct gap of only 0.38 eV, so the permittivity is a rough one, from a coarse k-mesh that avoids the points of high symmetry.", "VASP then ran HSE06 on three of the defect's structures and on the perfect cell, with the atoms held. Those are the states that were stable in r²SCAN or might become so, and the hybrid hasn't tested any other charge. The valence-band top is the perfect cell's highest level, moved by r²SCAN's step from its k-point to the true top, and the gap of 0.9 eV is HSE06's by our DFT code.", "As the Fermi level rises through the gap, the defect's charge goes from +1 to −1. (+1/−1) lies 0.85 eV above the valence-band top and 0.03 eV below the conduction-band bottom. It takes more than one electron at once, but there the charge 0 lies 0.01 eV higher by a hydrogen-like estimate, so near that a negative U isn't shown.", "Counting from the valence-band top, the study from r²SCAN's energies, in the same gap, has (+1/−1) at 0.77 eV.", "At a charge of +1, it has 1 S at 1.37 Å. At a charge of −1, it has 4 Ag at 1.85 to 1.97 Å.", "The level (+1/−1) lies so near the conduction-band bottom that the charge −1 may not be stable."]}, "run_times": {"this_property": ["Our DFT code, r²SCAN single point (18 atoms, 36 k-points): 22 s on 4 vCPUs (Intel Xeon).", "Our DFT code, HSE06 single point, 2 runs (18 atoms, 60 k-points): 3.1 to 3.4 min each on 32 vCPUs (Intel Xeon).", "Our DFT code, r²SCAN single point with band energies (18 atoms, 60 k-points, bands at 4 k-points): 51 s on 4 vCPUs (Intel Xeon).", "Our DFT code, r²SCAN DFPT permittivity and Born charges with their ground state (18 atoms, 25 k-points): 9.2 min on 16 vCPUs (Intel Xeon).", "Our DFT code, r²SCAN DFPT Γ-point phonons with their ground state (18 atoms, 25 k-points): 14 min on 16 vCPUs (AMD EPYC).", "pydefect, finite-size charge corrections, 14 runs: 2 to 4 s each on 4 vCPUs, summing to 31 s.", "Its runs, timed or not, include those on the perfect crystal, and the semilocal search for the defect's structures."]}}